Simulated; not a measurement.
{"formula": "MoTe2", "space_group": "P6_3/mmc", "property": "a dopant's or impurity's charge states, levels and formation energy", "of": {"defect": "interstitial K"}, "series": ["Guests between the atoms in MoTe2 (P6_3/mmc)", "K between the atoms in different crystals"], "results": {"r²SCAN+rVV10": {"method": {"name": "r²SCAN+rVV10 supercell at one k-point, searched from several starting structures in PBEsol, corrected for its size, and set against HSE06's band edges, with the energies of the states that are stable or nearly so from a larger supercell of 114 atoms at four k-points", "program": "VASP 6.6.1 for the supercells and the alignment of the band edges, and our DFT code for the host's permittivities, gap in HSE06 and competing phases, with our own scripts for the search, the relaxations and the size correction", "known_error": "As it's run here, against 10 measured levels of interstitials (all in Si or Ge), this method was 0.08 eV off on average, or 7% of the gap (18% at worst), where guessing mid-gap is 27% off. Any that it didn't find in the gap (2) count as at its edge. That passed our mark. The tests of the method as it's run here weren't blind: the calculation, and our rules for which values count, were refined after results on those cases had been seen, though nothing was fitted to them. Formation energies were checked only for 8 interstitial 3d metals in Si, and were 0.43 eV (16%) from measured ones on average, and mostly too low.", "formation_energies": "They are VASP's, all lowered by 0.04 eV, which is our DFT code's difference from it on single points at a charge of +1, each with its own elements. That is because VASP's PAW files here are lighter."}, "values": {"host_band_gap_in_HSE06_eV": 1.19, "stable_charges": [1, 0], "transition_levels": [{"charges": "+1/0", "rests_on": "a hydrogen-like model with r²SCAN's band mass", "above_valence_band_eV": 1.16, "below_conduction_band_eV": 0.03, "kind": "shallow donor"}], "formation_energy_with_fermi_level_at_valence_band_top_eV": {"+1": 2.11, "0": 3.27}, "formation_energy_with_fermi_level_in_mid_gap_eV": 2.71, "growth_for_these_energies": {"favours_the_defect": "most", "chemical_potentials_from_elements_at_0_K_eV": {"K": -1.86}, "in_equilibrium_with": ["solid KMo₃Te₃ from the Materials Project", "solid K₂Te₃ from the Materials Project"]}}, "bader_charges": {"method": "Bader's partition of r²SCAN+rVV10's density in our DFT code, on VASP's structures and spins, in units of e. They are usually much smaller than formal charges.", "by_the_cell's_charge": {"+1": {"guest": 0.69, "nearest_neighbours": [{"element": "Te", "count": 6, "mean_charge": -0.41, "in_the_perfect_crystal": -0.34}]}}}, "second_code": {"method": "Our DFT code repeated the stable states in r²SCAN+rVV10 as single points on VASP's structures and spins, with its own PAW files and its own energies of the elements. It then searched each for a lower electronic state, with the spin free and the atoms held. The structures, the band edges, any change in a larger supercell and any hydrogen-like estimate are taken from the first calculation, so those aren't checked.", "formation_energy_from_the_elements_in_mid_gap": {"VASP_eV": 0.89, "dft_eV": 0.85, "difference_as_percent": -4.9}, "search_by_charge": {"+1": "It found no state more than 0.05 eV lower."}}}, "HSE06": {"method": {"name": "HSE06 supercell at one k-point, with the atoms relaxed from where r²SCAN+rVV10 left them after a search in PBEsol, and corrected for its size, with r²SCAN+rVV10's changes of energy in a larger supercell of 114 atoms at four k-points", "program": "Our DFT code, after the semilocal runs in VASP 6.6.1, with our own scripts for the search, the relaxations and the size correction", "known_error": "As it's run here, against 9 measured levels of interstitials (all in Si or Ge), this method was 0.13 eV off on average, or 12% of the gap (28% at worst), where guessing mid-gap is 26% off. Any that it didn't find in the gap (2) count as at its edge. That missed our pass mark, since it lacked over a fifth of the levels. It gave no value for 1 more. The tests of the method as it's run here weren't blind: the calculation, and our rules for which values count, were refined after results on those cases had been seen, though nothing was fitted to them."}, "values": {"host_band_gap_eV": 1.21, "stable_charges": [1, 0], "transition_levels": [{"charges": "+1/0", "above_valence_band_eV": 1.03, "below_conduction_band_eV": 0.18, "doubt": "One of its states may have a widely spread carrier, so it is less sure"}]}}, "DD-RSH-CAM": {"method": {"name": "DD-RSH-CAM supercell at one k-point, with the atoms relaxed from where r²SCAN+rVV10 left them after a search in PBEsol, and corrected for its size, with r²SCAN+rVV10's changes of energy in a larger supercell of 114 atoms at four k-points", "program": "Our DFT code, after the semilocal runs in VASP 6.6.1, with our own scripts for the search, the relaxations and the size correction", "known_error": "As it's run here, against 9 measured levels of interstitials (all in Si or Ge), this method was 0.23 eV off on average, or 20% of the gap (54% at worst), and mostly too high, where guessing mid-gap is 26% off. Any that it didn't find in the gap (2) count as at its edge. That missed our pass mark, since it lacked over a fifth of the levels. It gave no value for 1 more. The tests of the method as it's run here weren't blind: the calculation, and our rules for which values count, were refined after results on those cases had been seen, though nothing was fitted to them."}, "values": {"host_band_gap_eV": 1.14, "stable_charges": [1, 0], "transition_levels": [{"charges": "+1/0", "above_valence_band_eV": 0.95, "below_conduction_band_eV": 0.19, "doubt": "One of its states may have a widely spread carrier, so it is less sure"}]}}}, "agreement": "The functionals r²SCAN+rVV10, HSE06 and DD-RSH-CAM agree that this defect can turn positive (a donor level), and that it is stable at a charge of +1 and 0. A level counts here however deep it is, and needn't dope the crystal. The one level that can be compared is (+1/0): r²SCAN+rVV10, HSE06 and DD-RSH-CAM put it 97%, 85% and 83% of the way up their gaps, and differ by 14% of the gap. In r²SCAN+rVV10 it is taken as shallow, with a hydrogen-like model's depth. These results aren't independent: the hybrids start from r²SCAN+rVV10's structures and spins, or from each other's, and try no other charge, and r²SCAN+rVV10 takes HSE06's band edges.", "formation_energy_from_the_elements_in_mid_gap": {"about": "The guest comes from its element at 0 K, and any atom that it replaces returns to its own, so no compound limits their chemical potentials. The Fermi level is in the middle of HSE06's gap, and each method has its own lowest charge there. The elements have r²SCAN's structures and magnetic orders in each method, but for weak moments and moves worth under 0.05 eV, and any change that r²SCAN found in a larger supercell is added in each. Unless it's noted otherwise, the r²SCAN and rev-vdW-DF2 values are VASP's, shifted by our DFT code's difference from it on single points in r²SCAN. The HSE06 value comes from the same code and supercells as its levels, with no dispersion forces. The rev-vdW-DF2 value comes from single points in VASP on r²SCAN's structures and spins, at each charge within 0.5 eV of the lowest in r²SCAN. HSE06's and rev-vdW-DF2's formation energies haven't been checked against measurements.", "r²SCAN+rVV10": {"program": "VASP, shifted towards our DFT code", "charge": 1, "energy_eV": 0.85}, "HSE06": {"program": "our DFT code", "charge": 1, "energy_eV": 1.09, "by_charge_with_fermi_level_at_valence_band_top_eV": {"+1": 0.49, "0": 1.52}}, "rev-vdW-DF2": {"program": "VASP, shifted towards our DFT code", "charge": 1, "energy_eV": 0.96}, "agreement": {"on_the_sign": "they agree", "spread_eV": 0.24, "spread_as_percent_of_the_mean_size": 25}}, "explaining_quantities": {"about": "These are for the first supercell, and the charges that came out stable, except those whose energy is only an estimate. Each functional relaxes from the last one's structure, and stops once it's predicted to gain under 8 meV more (16 in r²SCAN, after its first step), so distances may be a few hundredths of an Å off its own minimum, or still the last one's. One k-point can split bonds that should be equal, by as much as 6% for a soft centre in a narrow gap, and so a splitting of that size doesn't show a real distortion. A guest's move off its site may be false too. Orbitals are Kohn–Sham ones at the supercell's one k-point, which misses the band edges, and count from that functional's own valence-band top with no correction for the cell's charge, so they aren't transition levels. The nearest atoms needn't all be bonded.", "host_band_edges_on_r²SCAN+rVV10's_structure_with_the_mean_potentials_aligned": {"r²SCAN+rVV10": {"valence_band_top_eV": 0.0, "conduction_band_bottom_eV": 0.86}, "HSE06": {"valence_band_top_eV": -0.25, "conduction_band_bottom_eV": 0.94}}, "host_static_permittivity_in_r²SCAN_principal_values": [8.9, 20.4, 20.4], "r²SCAN+rVV10": {"moments_and_shares": "within VASP's atomic spheres", "by_charge": {"+1": {"nearest_atoms_Å": {"Te": [2.95, 2.95, 2.95, 2.95, 2.95, 2.95]}, "largest_move_of_a_host_atom_Å": 0.27, "the_cell's_moment_μB": 0, "highest_filled_orbital": {"eV": 0.03, "percent_on_the_guest": 0}, "lowest_empty_orbital": {"eV": 1.07, "percent_on_the_guest": 0}}}}, "HSE06": {"moments_and_shares": "Hirshfeld's and Voronoi's, in our DFT code", "by_charge": {"+1": {"nearest_atoms_Å": {"Te": [2.97, 2.97, 2.98, 2.98, 2.98, 2.98]}, "largest_move_of_a_host_atom_Å": 0.29, "the_cell's_moment_μB": 0, "highest_filled_orbital": {"eV": 0.08, "percent_on_the_guest": 0}, "lowest_empty_orbital": {"eV": 1.44, "percent_on_the_guest": 0}}, "0": {"nearest_atoms_Å": {"Te": [2.97, 2.97, 2.97, 2.97, 2.99, 3.02]}, "largest_move_of_a_host_atom_Å": 0.38, "the_cell's_moment_μB": 1, "moment_on_the_guest_μB": 0.0, "highest_filled_orbital": {"eV": 0.57, "percent_on_the_guest": 0}, "lowest_empty_orbital": {"eV": 1.33, "percent_on_the_guest": 0}}}}, "DD-RSH-CAM": {"moments_and_shares": "Hirshfeld's and Voronoi's, in our DFT code", "by_charge": {"+1": {"nearest_atoms_Å": {"Te": [2.97, 2.98, 2.98, 2.98, 2.98, 2.98]}, "largest_move_of_a_host_atom_Å": 0.3, "the_cell's_moment_μB": 0, "highest_filled_orbital": {"eV": 0.11, "percent_on_the_guest": 0}, "lowest_empty_orbital": {"eV": 1.38, "percent_on_the_guest": 0}}, "0": {"nearest_atoms_Å": {"Te": [2.96, 2.97, 2.97, 2.97, 2.99, 3.01]}, "largest_move_of_a_host_atom_Å": 0.37, "the_cell's_moment_μB": 1, "moment_on_the_guest_μB": 0.0, "highest_filled_orbital": {"eV": 0.53, "percent_on_the_guest": 0}, "lowest_empty_orbital": {"eV": 1.29, "percent_on_the_guest": 0}}}}}, "structure": {"host": {"relaxed_in": "r²SCAN+rVV10", "relaxed_by": "our DFT code", "cell": {"a": 3.542, "c": 14.181}, "sites": [["Mo", "2c", "1/3", "2/3", 0.25], ["Te", "4f", "1/3", "2/3", 0.6235]], "starting_structure": "a measured one from the Crystallography Open Database"}, "defect_in_r²SCAN+rVV10": {"supercell_vectors_Å": [[10.627, 0.0, 0.0], [5.313, 9.203, 0.0], [0.0, 0.0, 14.181]], "the_16_nearest_atoms_from_the_guest_by_charge_Å": {"+1": [["Te", 0.01, 2.18, -1.99], ["Te", -0.01, -2.18, 1.99], ["Te", 1.89, 1.09, 1.98], ["Te", -1.89, 1.09, 1.99], ["Te", 1.89, -1.08, -1.99], ["Te", -1.89, -1.09, -1.99], ["Mo", 1.78, -1.03, 3.67], ["Mo", 0.0, 2.06, 3.67], ["Mo", 0.01, -2.06, -3.67], ["Mo", -1.78, 1.03, -3.67], ["Mo", -1.8, -1.04, 3.68], ["Mo", 1.8, 1.04, -3.68], ["Te", -3.53, 2.04, -1.85], ["Te", 3.54, -2.04, 1.84], ["Te", 0.0, 4.09, 1.84], ["Te", 0.01, -4.09, -1.84]]}}}, "notes": {"on all the methods": ["Charges from +1 to −1 were calculated, in a supercell of 54 atoms whose images lie 10.6 Å apart. There, at one mean-value k-point, away from Γ, VASP relaxed 30 defect structures with PBEsol, and then, with r²SCAN+rVV10, the best at each charge that the defect held. A relaxation stops, often at its first step in the second functional, once it is predicted to gain under 4 meV more in the first or 8 meV in the second (16 after its first step), and that gain is counted. One that runs out of steps may have up to 50 meV left. The size correction (after Kumagai and Oba) uses a static permittivity of 9 to 20 by axis. That correction takes the crystal as uniform, and served for the search's comparisons of sites, structures and spins in PBEsol and r²SCAN+rVV10, and for relaxation energies. For the formation energies and levels it was then replaced, in each functional and supercell, by a like correction for a Gaussian charge in a stack of dielectric slabs, one for each layer, with 0.5 Å of vacuum between them and the same overall permittivities. That includes a dipole across the nearest gap between layers, whose size was matched to the far atoms' potentials. None of the tests against measurements used the slabs. Of the structures in PBEsol, 16 began from random places, at a charge of +1, and two of these came to no usable end. An earlier best structure at each such charge was also relaxed further in PBEsol, towards a tolerance of 0.2 meV. Where PBEsol left other forms near the best there, the lowest few were relaxed in r²SCAN+rVV10 too. Last, two in PBEsol began from the best structure of a nearby charge. That stage found no clearly lower state that is counted.", "Each layer's mean position in its plane was held, since in a supercell one defect can make whole layers slide, as it couldn't in a large crystal.", "Only its likeliest places and some random ones were calculated, so a lower one may have been missed.", "A guest that takes a host atom's site, and leaves that atom between the others, can count as this defect too, but the search often misses such forms. The values aren't compared with those of the two as separate defects, which may cost less.", "Only the nearest neighbours are listed, so longer bonds may be left out.", "Every value leaves out spin–orbit coupling, which in r²SCAN+rVV10 hardly changes the host's gap.", "The host was relaxed with its symmetry kept. On a coarser k-mesh that both codes took, VASP's gap with the supercell's PAW files differs from our DFT code's in HSE06 by −0.004 eV (−0.3%), and in DD-RSH-CAM by +0.008 eV (+0.7%).", "DD-RSH-CAM's share of exact exchange comes from the electronic permittivity in r²SCAN, and wasn't made self-consistent. Fitted to the screening in the random-phase approximation on r²SCAN's bands, its inverse range is 1.32 Å⁻¹.", "The search can still miss a lower structure. In 91 settled defects of a random sample, twelve further random starting structures at each charge that they held lowered the least energy at some Fermi level by over 0.1 eV in 11, in r²SCAN's first supercell. The median of those falls was 0.4 eV (17% of the gap), and the largest 1.9 eV. Counting unstable charges too, 27 of 424 states fell by over 0.1 eV. This record's search had one more round than was tested there, and how often that still misses a structure wasn't measured.", "To scale any error here, 0.1 eV is 8.4% of this crystal's gap in HSE06. The tests and other runs of ours that the methods' notes cite mostly used earlier builds of the programs."], "on r²SCAN+rVV10": ["Aligned by the mean electrostatic potential, HSE06's valence-band top lies 0.25 eV below r²SCAN+rVV10's, and its conduction-band bottom 0.08 eV above r²SCAN+rVV10's, whose gap is 0.86 eV with the supercell's settings. Unless it is said below, a deep level stays put while those edges move, so its depth changes by that edge's shift.", "With r²SCAN+rVV10, VASP also relaxed the states that are stable or nearly so in a larger supercell, of 114 atoms whose images lie 15.4 Å apart, and corrected them likewise. That changed their energies by +0.03 eV at +1. In that cell they and the perfect crystal were last relaxed with four k-points in place of one, which by itself changed their energies by up to 0.01 eV. The results include those changes, while the structures are the first cell's. Any other charge takes the change of the nearest one that was repeated. Counting from the valence-band top, the first cell alone gave (+1/0) shallow, about 0.03 eV from the conduction-band bottom by a hydrogen-like model.", "The level (+1/0) is shallow: no deeper state of its electron was found by a search that began in PBEsol, and a hydrogen-like model with a calculated band mass of 0.53 free-electron masses binds it by roughly 0.03 eV.", "At a charge of +1, it has 6 Te at 2.95 Å.", "From its element at 0 K, whatever else that would form, it costs 1.86 eV less.", "With the Fermi level at the valence-band top, the formation energy is 11.06 eV at a charge of −1. By these runs that charge is never stable, and in a larger cell the defect may not keep it.", "The supercell's shape and volume were held, and the strain around this K reaches its images, so the formation energies may be too high or too low.", "The chemical potentials rest on energies at 0 K in r²SCAN+rVV10, by our DFT code, of the elements, the host and any competing phases, each relaxed within its symmetry and searched for lower magnetic states in small cells. Those phases were picked from lists of known and predicted crystals by earlier calculations and learned potentials' estimates, so one may have been missed. Unmeasured cells that seem to be only the host with a little of the guest weren't counted."], "on HSE06": ["Our DFT code then relaxed the perfect cell and four of the defect's structures in HSE06, on the same lattice but without dispersion forces. The perfect cell's atoms moved by up to 0.02 Å, which gained 0.13 eV, and the defect's structures were given the same moves beforehand. The valence-band top and the gap of 1.21 eV are HSE06's by our DFT code for the crystal's own cell, whose atoms were relaxed likewise, but on a k-mesh and with its symmetry kept. That widened the gap by 0.02 eV.", "A carrier that is widely spread in r²SCAN isn't shown to be localised in the hybrid. Such an electron's level is less sure.", "At each structure's end our DFT code searched for a lower electronic state, with the net spin free. The atoms were held in that search, so it can miss a state that is lower only once they have moved. At a charge of −1 it found a state 0.28 eV lower, with a net moment of 0.0 μB, which isn't counted, since the host's atoms take moments in it.", "With r²SCAN+rVV10, VASP also relaxed the states that are stable or nearly so in a larger supercell, of 114 atoms whose images lie 15.4 Å apart, and corrected them likewise. That changed their energies by +0.03 eV at +1. In that cell they and the perfect crystal were last relaxed with four k-points in place of one, which by itself changed their energies by up to 0.01 eV. HSE06 wasn't run in that cell, and its energies at those charges are given the same changes. Any other charge takes the change of the nearest one that was repeated.", "As the Fermi level rises through the gap, the defect's charge goes from +1 to 0. (+1/0) lies 1.03 eV above the valence-band top and 0.18 eV below the conduction-band bottom. No negative state was found to be stable in the gap.", "Counting from the valence-band top, the study from r²SCAN+rVV10's energies, in HSE06's gap of 1.19 eV on r²SCAN's structure, has (+1/0) shallow, about 0.03 eV from the conduction-band bottom by a hydrogen-like model.", "At a charge of +1, it has 6 Te at 2.98 Å. At a charge of 0, with one unpaired electron and 76% of the atoms' spin on three Mo, it has 6 Te at 2.97 to 3.02 Å.", "The defect's own relaxation in HSE06 gained 0.04 eV at +1, 0.13 eV at 0 and 0.01 eV at −1.", "The following capture's numbers are only for information, and aren't settled, since a carrier has a wide orbital, which so small a cell confines. At a charge of 0 the defect can capture a hole from the valence-band top, which frees 1.03 eV. The atoms then move, by 3.0 amu^½ Å in mass-weighted distance, and give 0.22 eV to phonons, so the emission peaks at 0.81 eV. By the forces that set off that motion, the phonons' mean energy is 20 meV, and so the Huang–Rhys factor is 11. That makes the band 0.16 eV wide at half its height in the cold, and 0.26 eV at 300 K. The two states' parabolas cross 0.74 eV up, which is the classical barrier to capture without light. Any error in HSE06's gap passes into these energies."], "on DD-RSH-CAM": ["Our DFT code then relaxed the perfect cell and four of the defect's structures in DD-RSH-CAM, on the same lattice but without dispersion forces. The perfect cell's atoms moved by up to 0.02 Å, which gained 0.09 eV, and the defect's structures were given the same moves beforehand. The valence-band top and the gap of 1.14 eV are DD-RSH-CAM's by our DFT code for the crystal's own cell, whose atoms were relaxed likewise, but on a k-mesh and with its symmetry kept. That widened the gap by 0.01 eV. DD-RSH-CAM's share of exact exchange falls from 100% at short range to 6% at long range, which is the inverse of the crystal's electronic permittivity, and is half way between at 0.4 Å. Where a band edge is made of d levels whose shell isn't full, DD-RSH-CAM's gap can be far too wide: by 1 to 3 eV in the monoxides from MnO to NiO (Liu et al., 2020, J. Phys.: Condens. Matter 32, 015502). In our tests it is 0.7 eV too wide in TiO₂, whose shell is empty, and in LiCoO₂, whose cobalt has no moment, it is 6.5 eV where HSE06 gives 4.2.", "A carrier that is widely spread in r²SCAN isn't shown to be localised in the hybrid. Such an electron's level is less sure.", "At each structure's end our DFT code searched for a lower electronic state, with the net spin free. The atoms were held in that search, so it can miss a state that is lower only once they have moved. At a charge of −1 it found a state 0.34 eV lower, with a net moment of 0.0 μB, which isn't counted, since the host's atoms take moments in it.", "With r²SCAN+rVV10, VASP also relaxed the states that are stable or nearly so in a larger supercell, of 114 atoms whose images lie 15.4 Å apart, and corrected them likewise. That changed their energies by +0.03 eV at +1. In that cell they and the perfect crystal were last relaxed with four k-points in place of one, which by itself changed their energies by up to 0.01 eV. DD-RSH-CAM wasn't run in that cell, and its energies at those charges are given the same changes. Any other charge takes the change of the nearest one that was repeated.", "As the Fermi level rises through the gap, the defect's charge goes from +1 to 0. (+1/0) lies 0.95 eV above the valence-band top and 0.19 eV below the conduction-band bottom. No negative state was found to be stable in the gap.", "Counting from the valence-band top, the study from r²SCAN+rVV10's energies, in HSE06's gap of 1.2 eV, has (+1/0) shallow, about 0.03 eV from the conduction-band bottom by a hydrogen-like model.", "At a charge of +1, it has 6 Te at 2.98 Å. At a charge of 0, with one unpaired electron and 69% of the atoms' spin on three Mo, it has 6 Te at 2.96 to 3.01 Å.", "The defect's own relaxation in DD-RSH-CAM gained 0.03 eV at +1, 0.12 eV at 0 and 0.01 eV at −1.", "The following capture's numbers are only for information, and aren't settled, since a carrier has a wide orbital, which so small a cell confines. At a charge of 0 the defect can capture a hole from the valence-band top, which frees 0.95 eV. The atoms then move, by 2.9 amu^½ Å in mass-weighted distance, and give 0.20 eV to phonons, so the emission peaks at 0.75 eV. By the forces that set off that motion, the phonons' mean energy is 20 meV, and so the Huang–Rhys factor is 9.7. That makes the band 0.15 eV wide at half its height in the cold, and 0.25 eV at 300 K. The two states' parabolas cross 0.71 eV up, which is the classical barrier to capture without light. Any error in DD-RSH-CAM's gap passes into these energies."]}, "run_times": ["HSE06 single point, with a search for lower states, in our DFT code (54 atoms): 388 s on 8 vCPUs (AMD EPYC).", "HSE06 relaxation, with a search for lower states, in our DFT code, 5 runs (54 to 55 atoms): 198 to 6,352 s each on 8 vCPUs (AMD EPYC, Intel Xeon).", "HSE06 band edges of the host in our DFT code (6 atoms): 5 s on 16 vCPUs (AMD EPYC).", "HSE06 relaxation of the host's own cell in our DFT code (6 atoms): 12 s on 8 vCPUs (AMD EPYC).", "HSE06 band edges of the host in our DFT code (6 atoms): 23 s on 8 vCPUs (Intel Xeon).", "DD-RSH-CAM single point, with a search for lower states, in our DFT code (54 atoms): 519 s on 8 vCPUs (AMD EPYC).", "DD-RSH-CAM relaxation, with a search for lower states, in our DFT code, 5 runs (54 to 55 atoms): 305 to 5,657 s each on 8 vCPUs (AMD EPYC, Intel Xeon).", "DD-RSH-CAM band edges of the host in our DFT code (6 atoms): 8 s on 16 vCPUs (AMD EPYC).", "DD-RSH-CAM relaxation of the host's own cell in our DFT code (6 atoms): 12 s on 8 vCPUs (AMD EPYC).", "DD-RSH-CAM band edges of the host in our DFT code (6 atoms): 22 s on 8 vCPUs (Intel Xeon).", "HSE06 single point, with a search for lower states, in our DFT code (55 atoms): 11 s on one H100.", "DD-RSH-CAM single point, with a search for lower states, in our DFT code (55 atoms): 12 s on one H100.", "HSE06 single point of a reference in our DFT code (1 atoms): 9 s on 8 vCPUs (AMD EPYC).", "r²SCAN+rVV10 single point, with a search for lower states, in our DFT code, 2 runs (54 to 55 atoms): 198 to 200 s each on 8 vCPUs (AMD EPYC, Intel Xeon).", "r²SCAN+rVV10 single point of a reference in our DFT code (1 atoms): 5 s on 8 vCPUs (AMD EPYC)."]}